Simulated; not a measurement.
{"formula": "Fe4Co2GeSi", "space_group": "P-4m2", "property": "magnetocrystalline anisotropy and orbital moments", "method": {"name": "r²SCAN with spin–orbit coupling, in the projected form, by second variation, summed by tetrahedra, without the spins' canting", "program": "dft", "known_error": "On 20 ferromagnetic metals in our tests, given their measured structures and orders, it had the measured easy direction for 16 and the anisotropy constant within a factor of two for 10, but another order can reverse its sign. r²SCAN has no unique form for spins that can tilt. On 60 random magnets with small cells, in the DFT code but with smearing, older PAW data and coarser k-meshes, the spin–orbit part in its multicollinear form, which we trust less, differed from the projected form's by a median of 21%, and had the other sign for 6."}, "notes": ["The anisotropy field is 2K/M, the magnetic hardness is √(K/μ₀M²), and the bound on the energy product is for a coercivity as large as that field.", "The anisotropy is for 0 K, and includes the dipolar energy. We haven't tested the orbital moments against measurements.", "An element's sites are numbered as they come in the structure.", "The remaining notes are on the crystal's structure and ground state.", "r²SCAN puts the magnetic metals Cr, Fe and Co too low in energy beside many of their compounds, so one that has been made can seem unstable, most of all where that element is among its competing phases.", "r²SCAN can give a metal moments that are too large, or that the real one lacks, and can choose the wrong order."], "values": {"anisotropy_constant_MJ_per_m3": 0.093, "anisotropy_energy_meV_per_magnetic_atom": 0.0086, "easy_axis": "c", "direction_is_clear_of_the_k_point_error": true, "anisotropy_field_T": 0.16, "magnetic_hardness_parameter": 0.24, "bound_on_the_energy_product_kJ_per_m3": 165, "spin_magnetisation_T": 1.44, "orbital_moments_μB": {"spins along c": {"Fe1": 0.044, "Fe2": 0.04, "Fe3": 0.028, "Co": 0.041}, "spins along a": {"Fe1": 0.043, "Fe2": 0.041, "Fe3": 0.028, "Co": 0.042}}}, "structure": {"cell": {"a": 3.978, "c": 5.635}, "sites": [["Fe", "1a", 0, 0, 0], ["Fe", "1c", 0.5, 0.5, 0.5], ["Fe", "2g", 0, 0.5, 0.2549], ["Co", "2g", 0, 0.5, 0.7445], ["Ge", "1b", 0.5, 0.5, 0], ["Si", "1d", 0, 0, 0.5]], "relaxed_in": "r²SCAN", "starting_structure": "a calculated one from the Open Quantum Materials Database"}, "ground_state": {"method": "r²SCAN", "program": "dft", "energy_above_hull_meV_per_atom": 49, "magnetic_order": "ferromagnetic"}, "notes_on_the_results": {"notes": ["Spin–orbit coupling is added to the collinear state by second variation. In r²SCAN the spin moments within atomic spheres are Fe1 2.86, Fe2 2.78, Fe3 1.78, Co 1.26, Ge −0.05, Si −0.07 μB. The magnetic atoms are taken to be those of Fe1, Fe2, Fe3 and Co.", "The easy axis is c. Spins at right angles to it, along a, cost 0.0086 meV per magnetic atom more, so K = 0.093 MJ/m³, to within about 0.044 from the k-points and how they are summed.", "In meV per magnetic atom, the energy along a less that along c is made of +0.0049 from spin–orbit coupling in second variation with smearing, +0.0037 from removing the smearing and +0.0000 from the dipolar fields between the atoms (without a sample's shape). Half the change in each element's spin–orbit energy is Fe +0.0022, Co +0.0015, Ge +0.0013, Si −0.0002. That splits what two elements cause together equally between them, and would add up to the first part if second order were exact. The shares leave out what removing the smearing adds, so they are at best a rough guide to which element causes the anisotropy.", "Orbital moments are means over a site's atoms, projected on orthogonalised (Löwdin) atomic orbitals, in second variation, and positive where parallel to the atom's spin.", "The dipolar part is summed over the spin density of the run without spin–orbit coupling. It leaves out each atom's field on itself, taking an atom to be all the points that lie nearest to it.", "In its projected form, r²SCAN sees the spin density only along the direction that is being tested, so a tilt of the spins away from that direction has no exchange field. Symmetry lets the spins cant when they lie along some of these directions. The projected form leaves out the energy of that canting, which can exceed the whole anisotropy, and reverse its sign.", "The finest k-mesh has 13,500 points. The directions' energies are summed on it by tetrahedra, which have no smearing but converge more slowly with the k-mesh. The density, the spin and orbital moments and the elements' shares have a Gaussian smearing of 0.1 eV. The PAW data and the cutoff, of 561 eV, are the defaults of the DFT code."]}, "run_times": {"this_property": ["r²SCAN single point (8 atoms, 500 k-points, spin-polarised): 42 s on 4 vCPUs (Intel Xeon).", "NumPy and SciPy, dipolar sum over the spin density: 4 s on 4 vCPUs (Intel Xeon).", "r²SCAN single point with force-theorem magnetic anisotropy, continued from the converged state, 2 runs (8 atoms, 500 k-points, spin-polarised): 6.5 min (4,000-point k-mesh for the non-self-consistent bands) and 14 min (13,500-point k-mesh for the non-self-consistent bands) on 4 vCPUs (Intel Xeon).", "Together these used 84 vCPU-minutes."]}}